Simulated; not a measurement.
{"formula": "KHfF5", "space_group": "Immm", "property": "band gap", "method": {"name": "HSE06, without phonons or spin–orbit coupling, but for the values that name the coupling", "program": "dft"}, "notes": ["The change that spin–orbit coupling makes to the gap is from HSE06 made self-consistent with it."], "caution": "The crystal's structure or ground state is in some doubt; see the notes after the results.", "structure": {"cell": {"a": 4.145, "b": 7.435, "c": 9.093}, "sites": [["K", "2a", 0, 0, 0], ["Hf", "2c", 0.5, 0.5, 0], ["F", "2d", 0.5, 0, 0.5], ["F", "4h", 0, 0.2669, 0.5], ["F", "4i", 0, 0, 0.284]], "relaxed_in": "r²SCAN", "starting_structure": "a calculated one from the Alexandria database"}, "values": {"band_gap_eV": 9.03, "gap_type": "direct", "valence_top_at": "Γ", "conduction_bottom_at": "Γ", "least_direct_gap_eV": 9.03, "band_gap_with_spin_orbit_eV": 9.0, "least_direct_gap_with_spin_orbit_eV": 9.0}, "ground_state": {"method": "r²SCAN", "program": "dft", "energy_above_hull_meV_per_atom": 75, "band_gap_eV": 7.53, "band_gap_with_spin_orbit_eV": 7.45, "magnetic_order": "none"}, "notes_on_the_results": {"notes": ["The remaining notes are on the crystal's structure and ground state.", "The crystal lies 75 meV per atom above another structure of this formula, one built by analogy with a form of KZrF₅, in space group P-1."], "on_the_method": {"known_error": "In our tests on 19 halides to which it gave over 6 eV, HSE06 was 2 eV narrower than the measured gap on average."}}, "run_times": {"this_property": ["HSE06 single point with band energies (7 atoms, 45 k-points, bands at 5 k-points): 7 s on 16 vCPUs (AMD EPYC).", "HSE06 single point (7 atoms, 32 k-points): 4 s on 16 vCPUs (AMD EPYC).", "HSE06+SOC single point (7 atoms, 32 k-points): 20 s on 16 vCPUs (AMD EPYC).", "Together these used 8.3 vCPU-minutes."]}}